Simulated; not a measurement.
{"formula": "SrPd2SnSb", "space_group": "P4/nmm", "property": "Mössbauer parameters", "of": {"nucleus": "121Sb"}, "method": {"name": "r²SCAN", "program": "dft", "known_error": "In our tests its isomer shifts missed 16 measured ones by 0.5 mm/s on average, and its quadrupole couplings missed 83 measured ones of various elements, three of them Sb's, by 10% in the median."}, "notes": ["The parameters are for atoms at rest. Velocities are for the γ ray of 37.13 keV. The coupling is eQVzz, for the ground level's tabulated quadrupole moment Q of −543 mb (Stone, IAEA, INDC(NDS)-0833, 2021).", "The isomer shift is against InSb, from the density at the nucleus by a straight line that is fitted to the measured shifts of 16 sites. In our tests that line put InSb itself at +0.47 mm/s, and not at zero. How well it ranks similar crystals hasn't been tested.", "Spin–orbit coupling is left out, which can move the gradients at and beside Sn and Sb. In our tests it moved some heavy elements' by next to nothing, and Bi's in Bi₂Se₃ by over half."], "caution": "Some of these results are doubtful; see the notes after them.", "values": {"sites": {"Sb": {"isomer_shift_mm_per_s": 1.32, "quadrupole_coupling_mm_per_s": -1.87, "Vzz_1e21_V_per_m2": 4.27, "asymmetry": 0.0, "Vzz_axis": "along c (towards a neighbouring Pd)"}}}, "structure": {"origin_choice": 2, "cell": {"a": 4.593, "c": 10.965}, "sites": [["Sr", "2c", 0.25, 0.25, 0.2416], ["Pd", "2a", 0.75, 0.25, 0], ["Pd", "2c", 0.25, 0.25, 0.6313], ["Sn", "2b", 0.75, 0.25, 0.5], ["Sb", "2c", 0.25, 0.25, 0.8726]], "relaxed_in": "r²SCAN", "starting_structure": "a calculated one from the Open Quantum Materials Database"}, "ground_state": {"method": "r²SCAN", "program": "dft", "energy_above_hull_meV_per_atom": 0, "magnetic_order": "none"}, "notes_on_the_results": {"notes": ["At Sb, a coarser mesh of k-points changes the quadrupole coupling by 0.11 mm/s.", "By Löwdin's projections, Sb's valence shell holds 1.50 s and 3.55 p electrons, of which the p orbital along the axis of Vzz holds 1.14 electrons, and the two across it 1.21 each on average. These counts move charge from anions to cations, so they compare only between sites with like neighbours, and to about 0.03 electron. In our tests an imbalance of under 0.2 electron followed the gradient poorly. In a few test crystals an s electron was worth about −19 mm/s of shift, and a p electron +1.", "The remaining notes are on the crystal's structure and ground state.", "The crystal's relaxation began in space group P2_1/m with 10 atoms in the primitive cell, and ended within 0.03 Å of the higher symmetry of space group P4/nmm."]}, "run_times": {"this_property": ["r²SCAN single point with electric field gradients, 2 runs (10 atoms): 18 s (784 k-points) and 37 s (1,620 k-points) on 16 vCPUs (AMD EPYC).", "r²SCAN single point (10 atoms, 384 k-points): 25 s on 16 vCPUs (AMD EPYC).", "Together these used 21 vCPU-minutes."]}}